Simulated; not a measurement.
{"property": "capture of carriers at a defect's level", "host": "α-Al₂O₃", "formula": "Al2O3", "space_group": "R-3c", "defect": "Si on a site of Al", "symbol": "Si_Al", "level": "(-2/-3)", "series": ["Capture at the levels of Si_Al in α-Al₂O₃", "Capture at the (-2/-3) level of Si_Al in α-Al₂O₃, alone and with a neighbouring defect", "Capture at the (-2/-3) level of defects on a site of Al in α-Al₂O₃", "Capture at the (-2/-3) level of Si on a cation's site, in several hosts"], "method": "Every value is calculated by DFT, and not measured, in our plane-wave PAW DFT code. Each is under its method's name: the screened hybrid HSE06; DD-r²SCAN, which is r²SCAN with a share of 1/ε∞ = 0.322 of unscreened exact exchange; the middle-range hybrid HISS; or plain r²SCAN, whose gap is too narrow. The cell has 190 sites, on r²SCAN's lattice, with one mean-value k-point and smooth cutoffs centred on 510 eV (HSE06 and HISS) and 540 eV (DD-r²SCAN and r²SCAN). Each charge's start came from a search of many sites, shapes and spins in r²SCAN and HSE06, on an earlier build. HSE06 relaxed those starts. To find two states that a downhill path joins, one charge's structure is then given the other charge and relaxed. Each method relaxed both states at those spins, and followed each along the line through the minima, with closed shells kept unpolarised. Lower electronic states were searched for at both minima's structures, and not at the other points. The points take a looser SCF tolerance than the default, which moved a test's energy by under 0.2 meV. Where the carrier leaves its orbital on the defect, the difference of the two curves is extended as a straight line. Levels have Kumagai and Oba's correction (Phys. Rev. B 89, 195205), and count from that method's own band edges. The ions beyond the cell are added, as a second vibration that a point charge displaces, to the relaxation energies, Huang–Rhys factors, light, barriers and cross-sections. Cross-sections follow Alkauskas, Yan and Van de Walle (Phys. Rev. B 90, 075202), on each method's anharmonic curves. All take HSE06's electron–phonon coupling with the bands within 26 meV of the edge, uncorrected for the cell's charge, and a point charge's Sommerfeld factor at HSE06's harmonic mean mass. That analysis is by our own code. There is no spin–orbit coupling, dispersion term, vibrational entropy or narrowing of the gap by vibrations.", "lab_check": {"result": "This kind missed most of the marks that were set before it was compared with measurements. Only its levels passed. The figures are HSE06's, mostly for Si, Ge and GaN, and no gate oxide or silicon nitride was checked.", "levels": "Passed in HSE06 and DD-r²SCAN, and missed in the other two. 55 of 57 were found, and missed by 0.13 eV on average (10% of the gap), and by up to 0.67. DD-r²SCAN's missed by 0.13, HISS's by 0.18 and r²SCAN's by 0.28. Differences within a host missed by 0.14 eV, which is 90% of their mean size, though those over 0.2 eV had the right sign in 93% of pairs. The only three in oxides (Ga₂O₃ and ZnO) were all about 0.4 eV too shallow (34 to 71% of their depth). HSE06's gaps of GaN and AlN are 8% too narrow, and the other hybrids' 5 to 16% too wide. Oxides' gaps may be further off.", "relaxation_energies": "Missed. 20 were too large by 0.17 eV on average (53% of the measured mean), as an offset and not a factor, and the other hybrids' were larger still. In GaN about 0.07 eV of that comes from how the measured ones are defined. Changes within a host were good to 28%, and those over 0.1 eV had the right sign in 96% of pairs. Ten phonon energies were 37% too low, largely as they leave out the ions beyond the cell.", "light": "Missed. All 16 energies were too low, by 0.45 eV on average (17%; DD-r²SCAN's missed by 12% and HISS's by 11%) and by up to 1.3 in ZnO, though changes over 0.2 eV within a host all had the right sign. Ten widths in GaN were within 11% on average, but their order was unreliable.", "cross_sections": "Missed badly. 30 of 44 got a value. The 16 that release under three times their relaxation energy were off by a median factor of 10, and by up to 10⁵. The other 14 were off by a median factor of about 6,000, and by up to 10¹⁰ or more, nearly all too low, as were all 7 at attractive centres.", "barriers": "Missed. The cross-sections' own had a value for only 11, which missed by 0.02 eV on average, or as much as their size. Of the 16 classical barriers on the curves, 8 were under 0.1 eV, and the rest were 0.12 to 2.3 eV. So a high barrier or a small cross-section here doesn't show that the real capture is slow."}, "known_error": "A random sample, of 69 levels of 25 defects, was repeated in HSE06 in a cell about twice as large, at one k-point. In gaps over 2 eV the levels moved by 0.3% of the gap on average, the relaxation energies by 1.5% of their mean and the barriers by 5% of theirs. In narrower gaps those were 1.3%, 7% and 27%, the last mostly in a few cases. Cross-sections typically moved under twofold, but at worst by over 10⁵ (in Ge). By the later, fuller set of those repeats, about one in nine distances between the minima, and one in seven Huang–Rhys factors, moved by 10% or more. Searching 26 crossings in all coordinates changed their barriers by about 20% of their mean, and lowered 5 by over 0.1 eV. In a small cell, VASP's HSE06 repeated 172 sums of the two relaxation energies to 0.3% of their mean in the wider gaps, and to 0.5% in the narrower. In one more it ended in another electronic state, and was 55% higher. A barrier that rests on an extended curve is rough. Searching 61 defects again, with three times the random moves, found a lower state at 7 of their 183 stable charges (4%).", "definitions": "Q is the mass-weighted distance along the straight line from the higher charge's minimum (x = 0) to the lower's (x = 1). A charge's relaxation energy is its energy at the other's structure above its own minimum. Its phonon energy is from the cell's curvature along Q about that minimum, and its Huang–Rhys factor counts the phonons in its relaxation. A barrier on the curves is the least classical energy at which the two states meet, with the carrier at its band's edge. Tunnelling or a crossing off the line can make a real activation energy far lower, and a repulsive centre's field adds to it. Marcus's is (released − λ)²/4λ, for the mean relaxation energy λ, where the two are within twofold. A capture is inverted if it releases more than the final charge's relaxation energy. Light's energies are vertical ones, between the level and that band's edge. They're given where they lie in the gap and both charges keep the carrier on the defect, and don't show that it glows. A width is at half height, for a Gaussian. It takes one vibration along the line for all those in the cell, and so is narrower than they would give wherever soft and stiff ones both take part. A cross-section is for direct capture by many phonons alone, into one final structure, and is the coefficient over √(3kT/m), with the density-of-states mass. It leaves out capture through excited or hydrogen-like states, other vibrations, Auger capture and light, so a real one can be far larger. The carrier is taken to be in its band, though many oxides trap holes by themselves. A host's atom between the sites, with an empty site beside it, has sometimes just swung aside by about 1 Å, with its bonds whole. A small v is a vacancy.", "notes_with_values_in_HSE06_unless_they_name_another_method": ["Some of these results are doubtful; see the notes after them."], "band_gap_eV": {"HSE06": 8.11, "DD-r²SCAN": 10.15, "HISS": 9.45, "r²SCAN": 7.15}, "level_above_valence_band_eV": {"HSE06": 7.85, "DD-r²SCAN": 8.98, "HISS": 8.49, "r²SCAN": 7.23}, "distance_between_the_minima_u½Å": {"HSE06": 5.17, "DD-r²SCAN": 5.45, "HISS": 5.41, "r²SCAN": 5.12}, "longest_move_of_an_atom_Å": {"HSE06": 0.74, "DD-r²SCAN": 0.79, "HISS": 0.79, "r²SCAN": 0.73}, "part_of_each_relaxation_energy_from_ions_beyond_the_cell_eV": 0.39, "states": [{"charge": -2, "net_spin_μB": 1, "structure_in_HSE06": "One Si lies 0.95 Å from a 6-fold site of Al, with 3 O at 1.89 Å and 1 Al at 2.45 Å.", "relaxation_energy_eV": {"HSE06": 2.6, "DD-r²SCAN": 2.73, "HISS": 2.74, "r²SCAN": 2.64}, "phonon_energy_meV": {"HSE06": 42, "DD-r²SCAN": 43, "HISS": 43, "r²SCAN": 42}, "Huang_Rhys_factor": {"HSE06": 57.0, "DD-r²SCAN": 58.0, "HISS": 59.0, "r²SCAN": 57.0}}, {"charge": -3, "net_spin_μB": 0, "structure_in_HSE06": "One Si lies 0.89 Å from a 6-fold site of Al, with 3 O at 1.82 to 2.29 Å and 1 Al at 2.36 Å. Of the host's other atoms, these have drawn apart: O–Al from 1.97 to 2.74 Å and Al–O from 1.86 to 2.67 Å.", "relaxation_is_a_rough_one_from_an_extended_curve_in": "r²SCAN", "relaxation_energy_eV": {"HSE06": 1.61, "DD-r²SCAN": 1.96, "HISS": 1.97, "r²SCAN": 1.5}, "phonon_energy_meV": {"HSE06": 38, "DD-r²SCAN": 39, "HISS": 39, "r²SCAN": 38}, "Huang_Rhys_factor": {"HSE06": 36.0, "DD-r²SCAN": 44.0, "HISS": 44.0, "r²SCAN": 33.0}}], "electron_capture": {"reaction": "Si_Al(-2) + e⁻ → Si_Al(-3)", "centre": "repulsive", "energy_released_eV": {"HSE06": 0.27, "DD-r²SCAN": 1.17, "HISS": 0.95, "r²SCAN": -0.08}, "Marcus's_barrier_eV": {"HSE06": 0.4, "DD-r²SCAN": 0.15, "HISS": 0.21, "r²SCAN": 0.56}, "absorbed_light_that_frees_the_carrier_eV": {"HSE06": 2.86, "DD-r²SCAN": 3.9, "HISS": 3.69, "r²SCAN": 2.56}, "direct_multiphonon_cross_section_at_300_K_cm²": {"HSE06": "under 1e-24", "DD-r²SCAN": 3.8e-21, "HISS": 4.7e-23, "r²SCAN": "under 1e-24"}, "in_HSE06": {"coupling_eV_per_u½Å": 0.019, "coupling_taken_at": "Si_Al(-3)", "Sommerfeld_factor_at_300_K": 0.00023}}, "hole_capture": {"reaction": "Si_Al(-3) + h⁺ → Si_Al(-2)", "centre": "attractive", "energy_released_eV": {"HSE06": 7.85, "DD-r²SCAN": 8.98, "HISS": 8.49, "r²SCAN": 7.23}, "barrier_on_the_curves_eV": {"HSE06": "over 2.5", "DD-r²SCAN": "over 2.5", "HISS": "over 2.5", "r²SCAN": "over 2.5"}, "Marcus's_barrier_eV": {"HSE06": "over 2.5", "DD-r²SCAN": "over 2.5", "HISS": "over 2.5", "r²SCAN": "over 2.5"}, "emitted_light_eV": {"HSE06": 5.25, "DD-r²SCAN": 6.25, "HISS": 5.75, "r²SCAN": 4.59}, "its_width_at_0_K_eV": {"HSE06": 0.61, "DD-r²SCAN": 0.59, "HISS": 0.6, "r²SCAN": 0.61}, "doubts_on_the_cross_section": "In HSE06 the capture releases over three times its relaxation energy, where one vibration gives far too little, and other routes usually take over. An attractive centre often captures much faster through its hydrogen-like states.", "direct_multiphonon_cross_section_at_300_K_cm²": {"HSE06": "under 1e-24", "DD-r²SCAN": "under 1e-24", "HISS": "under 1e-24", "r²SCAN": "under 1e-24"}, "in_HSE06": {"coupling_eV_per_u½Å": 0.0017, "coupling_taken_at": "Si_Al(-2)", "Sommerfeld_factor_at_300_K": 46.0}}, "agreement_between_methods": {"the_level_lies": {"in the gap's upper half": "HSE06, DD-r²SCAN and HISS", "outside the gap": "r²SCAN"}, "the_lower_barrier_on_the_curves_is": {"the electron's": "HSE06, DD-r²SCAN, HISS and r²SCAN"}, "the_electron's_capture_is": {"not inverted": "HSE06, DD-r²SCAN, HISS and r²SCAN"}, "the_hole's_capture_is": {"inverted": "HSE06, DD-r²SCAN, HISS and r²SCAN"}, "range_of_λ_among_the_hybrids_as_percent_of_its_mean": 11}, "atoms_in_HSE06": {"orbital_that_takes_the_carrier": "By Löwdin's projections at x = 0.43 and one k-point, which can make like atoms differ, it has 62% on Si1 (mostly p) and 6% on O3 (mostly p), and 1% on the half of the atoms that is furthest from the defect.", "bonds_and_near_distances_that_change_most_Å_from_-2_to_-3": ["Al2–O8 1.893 → 2.666", "O5–Al2 2.101 → 2.739", "O3–Si1 1.887 → 2.287", "Al2–O3 1.914 → 1.761", "Al1–O6 2.299 → 2.437", "O7–Al1 2.299 → 2.435"], "columns": "atom | place at x = 0, in Å from the defect's middle | move to x = 1, in Å | moments at x = 0 and 1, in μB | Bader charges likewise", "nearest_atoms": ["Si1 | 0.00 0.00 0.00 | -0.04 0.05 0.06 | 0.50 0.00 | 1.05 0.28", "O1 | -1.03 1.58 0.08 | -0.10 -0.07 -0.01 | 0.07 0.00 | -1.75 -1.76", "O2 | -0.85 -1.68 0.08 | 0.00 0.11 0.06 | 0.07 0.00 | -1.75 -1.75", "O3 | 1.88 0.11 0.08 | 0.35 -0.10 -0.17 | 0.07 0.00 | -1.75 -1.73", "Al1 | 0.00 0.00 -2.45 | 0.03 0.00 0.13 | 0.04 0.00 | 2.53 2.50", "O4 | 0.80 1.35 2.41 | -0.03 0.03 0.25 | 0.03 0.00 | -1.71 -1.73", "Al2 | 2.31 1.35 1.48 | -0.56 -0.46 -0.12 | 0.01 0.00 | 2.59 2.53", "O5 | 3.89 1.42 0.10 | 0.14 0.05 -0.14 | 0.00 0.00 | -1.72 -1.71", "O6 | 1.48 0.01 -4.21 | 0.02 0.00 -0.05 | 0.00 0.00 | -1.72 -1.72", "O7 | -0.75 1.28 -4.21 | 0.00 0.02 -0.02 | 0.00 0.00 | -1.72 -1.72", "O8 | 3.11 2.87 2.27 | 0.01 0.09 0.05 | 0.00 0.00 | -1.73 -1.71"]}, "curves_in_HSE06": {"columns": "x | Q in u½Å | the cell's energy in eV above its own minimum, of Si_Al(-2) | of Si_Al(-3). Brackets mark a point that the curve leaves out, as one charge's electrons are changing their state there or before it, and a dash one that wasn't obtained.", "points": ["-0.54 | -2.77 | 2.657 | (4.365)", "-0.42 | -2.18 | 1.448 | (3.109)", "-0.30 | -1.54 | 0.640 | (2.221)", "-0.18 | -0.93 | 0.206 | (1.674)", "0.00 | 0.00 | 0.000 | 1.210", "0.14 | 0.74 | 0.095 | 1.004", "0.29 | 1.48 | 0.331 | 0.841", "0.43 | 2.22 | 0.647 | 0.669", "0.57 | 2.96 | 0.998 | 0.470", "0.71 | 3.70 | 1.368 | 0.257", "0.86 | 4.43 | 1.759 | 0.078", "1.00 | 5.17 | 2.201 | 0.000", "1.20 | 6.22 | 3.021 | 0.222", "1.32 | 6.84 | 3.717 | 0.630", "1.46 | 7.56 | 4.801 | 1.427", "1.60 | 8.27 | 6.256 | 2.627"]}, "host_crystal": {"primitive_cell_Å": ["-4.7596 0.0000 0.0000", "2.3798 -4.1219 0.0000", "-2.3798 1.3740 4.3321"], "supercell_matrix": [[-2, -3, -1], [0, 2, -1], [3, 0, -1]], "nearest_image_Å": 12.7, "means_over_directions_in_r²SCAN": {"optical_permittivity": 3.1, "static_permittivity": 10.1, "mean_longitudinal_optical_phonon_meV": 108}, "masses_of_one_band_and_valley_in_HSE06": {"electron": {"density_of_states": 0.38, "harmonic_mean": 0.38}, "hole": {"density_of_states": 2.1, "harmonic_mean": 0.9}}}, "notes_on_the_results": {"notes_with_values_in_HSE06_unless_they_name_another_method": ["In HSE06, DD-r²SCAN, HISS and r²SCAN an atom moves by over 0.6 Å, so one straight vibration describes the change only roughly.", "In r²SCAN the level lies outside the gap, so one of the two charges would give up its carrier to a band."]}, "run_times": ["HSE06 relaxation and search for lower electronic states in our DFT code, 3 runs (190 atoms): 18 to 31 s each on one H100.", "HSE06 in our DFT code: both charges' relaxations, the points of both curves, and the searches for lower electronic states (190 atoms): 176 s on one H100.", "HSE06 relaxation of the perfect supercell, and band edges in the primitive cell, in our DFT code (190 atoms): 22 s on one H200.", "HSE06 electron–phonon couplings with the band edges in our DFT code (190 atoms): 108 s on one H100.", "DD-r²SCAN in our DFT code: both charges' relaxations, the points of both curves, and the searches for lower electronic states (190 atoms): 226 s on one H100.", "DD-r²SCAN relaxation of the perfect supercell, and band edges in the primitive cell, in our DFT code (190 atoms): 14 s on one H200.", "HISS in our DFT code: both charges' relaxations, the points of both curves, and the searches for lower electronic states (190 atoms): 217 s on one H100.", "HISS relaxation of the perfect supercell, and band edges in the primitive cell, in our DFT code (190 atoms): 28 s on one H200.", "r²SCAN in our DFT code: both charges' relaxations, the points of both curves, and the searches for lower electronic states (190 atoms): 839 s on 32 vCPUs (AMD EPYC 9755).", "r²SCAN relaxation of the perfect supercell, and band edges in the primitive cell, in our DFT code (190 atoms): 12 s on 32 vCPUs (AMD EPYC)."]}